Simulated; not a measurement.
{"material": "Cmcm HfSi₂(021) on Fd-3m PrPt₂(110)", "family": "joints between two conductors", "design": {"substrate": "PrPt2", "film": "HfSi2", "fit": 1}, "method": "One abrupt interface between two stoichiometric slabs in vacuum, at 0 K, with the film strained to the substrate. Indices are on the axes of each space group's standard setting. Each crystal was relaxed beforehand in r²SCAN+rVV10 in VASP. The learned potential PET-MAD ranked its faces and endings, and with D3 chose the arrangement, and but for magnetic metals and some other magnets set the film's thinning and inner displacements and each slab's far face, which DFT holds as they are. r²SCAN+rVV10 in our DFT code (PAW, 480 eV, dipole correction) relaxed up to 6 Å on each side of the interface, and the same atoms of each slab alone, for up to three pairs of endings. The values are those of the pair with the highest work of separation less the cost of its two cuts, which is the potential's less what the bare slabs gain in DFT.", "check_against_measurements": {"summary": "The works were compared with published values for 30 pairs. The 6 pairs of solid elements, whose values rest on estimated surface energies, were 0.27 J/m² off (root mean square), but the 24 of a metal on a carbide, nitride or boride, mostly measured as liquid drops and then raised by 28% (the median by which the solid metals' calculated surface energies exceed their liquids' measured surface tensions), were 1.3 J/m² too high on average, and their differences hardly beat predicting none (1.15 against 1.26 J/m²). The work functions of 41 faces, nearly all of elements, were 0.31 eV off, and 0.11 eV too low on average. Works between other compounds, and the distance, are unchecked. About a fifth of the library was added after this comparison: most of its magnets, ordered alloys and semimetals, every crystal of over 24 atoms, and those with Pr, Nd or a noble gas.", "properties": {"work of separation": {"bar": "missed, with an error in a change of 1.18 J/m², against a bar of 0.45 and 1.44 for predicting no change", "least_change_taken_as_resolved": "1.45 J/m²"}, "contact potential": {"bar": "missed, with an error in a change of 0.41 eV, against a bar of 0.30 and 0.82 for predicting no change", "least_change_taken_as_resolved": "0.45 eV"}}}, "warnings": ["The 4f electrons of Pr are held in the core, as for a trivalent atom, by pslibrary's PAW files with an added f projector that was set by agreement with VASP.", "Nothing tests how far the two crystals would react in time, or whether this interface could be grown. Other faces, endings or oxygen contents can give very different values."], "caution": "Some of these results are doubtful; see the notes after them.", "substrate": {"formula": "PrPt2", "space_group": "Fd-3m", "lattice_lengths_A": [7.769, 7.769, 7.769], "face": "(110)", "cells_in_the_ending": 1, "outer_planes_before_relaxing": "Pt₂, Pr₂Pt₂ at 1.4 Å, Pt₂ at 2.7 Å", "on_the_relaxed_bare_face": "each element's outermost atom lies at a depth of 0.0 Å for Pr and 0.3 Å for Pt", "bare_work_function_eV": 3.46}, "film": {"formula": "HfSi2", "space_group": "Cmcm", "lattice_lengths_A": [3.649, 14.542, 3.638], "face": "(021)", "cells_in_the_ending": 1, "outer_planes_before_relaxing": "Si, Si at 0.3 Å, Hf₂ at 1.2 Å, Si at 2.0 Å", "on_the_relaxed_bare_face": "each element's outermost atom lies at a depth of 0.0 Å for Si and 1.1 Å for Hf", "note": "The lattice lengths are the unstrained crystal's, and the bare levels the strained film's.", "bare_work_function_eV": 4.8}, "fit": "3 cells of HfSi₂(021) on 2 of PrPt₂(110), with [3-12] along [1-1-2], in 85.4 Å² and 132 atoms; the film is strained by +0.4% and −4.5% in the plane and +1.1% along its normal", "values": {"work_of_separation_J_per_m2": 3.35, "shortest_distance_across_A": 2.32, "contact_potential_eV": 1.34}, "standard_errors": {}, "definitions": {"work_of_separation_J_per_m2": "The energy to part the interface into two relaxed slabs, with the film still strained.", "shortest_distance_across_A": "The shortest distance between an atom of the substrate and one of the film.", "contact_potential_eV": "The film's work function less the substrate's, on the bare faces that join."}, "search": ["the learned potential PET-MAD, with D3's dispersion, relaxed 32 placings of 3 pairs of endings, and has a work of separation of 3.37 J/m² for this one", "PrPt₂ ends, before relaxing and in one cell of its face, in Pt₂, Pr₂Pt₂ at 1.4 Å, Pt₂ at 2.7 Å", "HfSi₂ ends, before relaxing and in one cell of its face, in Si, Si at 0.3 Å, Hf₂ at 1.2 Å, Si at 2.0 Å", "the potential has no spin, and was given La in place of Pr"], "other_endings": ["in the same DFT with PrPt₂ ending in Pt, Pr₂Pt₂ at 1.4 Å, Pt₂ at 2.7 Å (the cut goes through a plane of Pt₂, and leaves it partly filled, with Pt), which ranks 0.46 J/m² behind: contact potential +1.55 eV and work of separation 2.88 J/m², with a bare work function of 3.25 eV for PrPt₂ and Si–Pt nearest across (its joined cell's furthest atom, of Pr, moved 1.34 Å; less sure, for a rearranged joined cell and a rearranged bare slab)", "in the same DFT with PrPt₂ ending in Pr₂Pt₂, Pt₂ at 1.4 Å, Pr₂Pt₂ at 2.7 Å, which ranks 0.59 J/m² behind: contact potential +1.83 eV and work of separation 2.80 J/m², with a bare work function of 2.98 eV for PrPt₂ and Si–Pt nearest across (its joined cell's furthest atom, of Pr, moved 2.37 Å; less sure, for a rearranged joined cell, a rearranged bare slab and the start of a reaction or of mixing)"], "bonding": "shortest distance across 2.32 Å (Si–Pt, the film's atom first); contacts within 1.17 times their covalent radii and 0.7 Å of both atoms' shortest: Si–Pt 16.4 per nm² at 2.32–2.74 Å, Hf–Pt 5.9 per nm² at 2.65–3.08 Å, Si–Pr 2.3 per nm² at 2.95–3.11 Å", "structure": {"cell_A": [[5.493, 7.769, 0.0], [-5.493, 7.769, 0.0], [0.0, 0.0, 40.32]], "symbols": "Pr Pr Pt Pt Pt Pt Pr Pr Pt Pt Pt Pt Pr Pr Pt Pt Pt Pt Pr Pr Pt Pt Pt Pt Pr Pr Pt Pt Pt Pt Pr Pr Pt Pt Pt Pt Pr Pr Pt Pt Pt Pt Pr Pr Pt Pt Pt Pt Pr Pr Pt Pt Pt Pt Pr Pr Pt Pt Pt Pt Si Si Hf Hf Si Si Si Si Hf Hf Si Si Si Si Hf Hf Si Si Si Si Hf Hf Si Si Si Si Hf Hf Si Si Si Si Hf Hf Si Si Si Si Hf Hf Si Si Si Si Hf Hf Si Si Si Si Hf Hf Si Si Si Si Hf Hf Si Si Si Si Hf Hf Si Si Si Si Hf Hf Si Si", "substrate_atoms": 60, "positions_from_the_learned_potential_A": [[0.0, 6.05, 7.21], [-2.75, 11.45, 7.23], [-1.37, 8.74, 7.74], [-4.12, 8.74, 7.74], [2.75, 6.51, 8.39], [-0.0, 3.21, 8.39], [-2.74, 9.77, 10.2], [0.01, 15.47, 10.2], [1.38, 4.85, 10.06], [-1.37, 12.63, 10.06], [0.0, 2.94, 11.48], [2.75, 6.77, 11.48], [0.0, 5.83, 12.87], [2.75, 3.88, 12.87], [-1.37, 8.74, 12.87], [-4.12, 8.74, 12.87], [2.75, 6.8, 14.25], [-0.0, 2.91, 14.25], [-2.73, 9.72, 15.64], [0.0, 15.53, 15.6], [1.37, 4.86, 15.65], [-1.38, 12.62, 15.63], [0.0, 2.92, 16.96], [2.78, 6.79, 16.99], [0.0, 6.01, 18.81], [-2.7, 11.53, 18.5], [-1.37, 8.71, 18.43], [-4.11, 8.81, 18.4], [2.86, 6.66, 19.73], [-0.0, 3.27, 19.72], [0.0, 13.81, 7.21], [2.74, 11.45, 7.23], [4.13, 8.74, 7.74], [1.38, 8.74, 7.74], [-2.74, 6.51, 8.39], [-0.0, 10.98, 8.39], [2.75, 9.77, 10.2], [0.01, 7.7, 10.2], [1.38, 12.62, 10.06], [-1.37, 4.86, 10.06], [0.0, 10.71, 11.48], [-2.74, 6.77, 11.48], [0.0, 13.6, 12.87], [-2.75, 3.88, 12.87], [4.12, 8.74, 12.87], [1.37, 8.74, 12.87], [-2.75, 6.8, 14.25], [-0.0, 10.68, 14.25], [2.72, 9.71, 15.63], [-0.01, 7.68, 15.76], [1.37, 12.62, 15.64], [-1.38, 4.86, 15.65], [-0.01, 10.71, 17.01], [-2.77, 6.79, 16.99], [0.0, 13.78, 18.51], [2.71, 11.53, 18.49], [4.12, 8.81, 18.39], [1.37, 8.71, 18.42], [-2.85, 6.65, 19.73], [0.01, 10.83, 19.74], [1.84, 5.91, 33.11], [-3.66, 10.12, 32.66], [0.01, 7.56, 32.01], [0.0, 4.27, 31.8], [0.01, 1.63, 31.13], [1.84, 6.11, 30.76], [1.83, 3.94, 29.86], [0.0, 8.56, 29.43], [0.0, 5.95, 28.77], [0.0, 2.6, 28.48], [1.83, 7.74, 27.82], [1.84, 4.55, 27.48], [-3.66, 10.17, 26.54], [0.0, 6.96, 26.19], [0.0, 4.34, 25.53], [1.83, 8.78, 25.24], [1.83, 6.16, 24.6], [1.86, 2.99, 24.18], [0.0, 8.72, 23.21], [0.0, 5.33, 22.89], [0.0, 2.68, 22.3], [1.79, 7.2, 22.13], [1.84, 4.65, 21.23], [-3.6, 8.89, 20.75], [0.01, 13.68, 33.11], [0.01, 10.12, 32.66], [3.67, 7.56, 32.01], [-1.83, 12.04, 31.8], [-1.83, 9.4, 31.13], [0.0, 13.88, 30.76], [0.0, 11.71, 29.86], [3.67, 8.56, 29.43], [3.67, 5.95, 28.77], [-1.83, 10.37, 28.48], [0.0, 15.51, 27.82], [0.0, 12.32, 27.48], [0.0, 10.17, 26.54], [3.66, 6.97, 26.19], [-1.82, 12.12, 25.53], [0.0, 1.0, 25.24], [0.01, 13.94, 24.54], [0.0, 10.83, 24.13], [3.65, 8.63, 23.22], [3.67, 5.36, 22.94], [-1.85, 10.49, 22.21], [0.01, 14.98, 22.0], [0.0, 12.44, 21.38], [0.01, 8.67, 20.69], [-1.82, 5.91, 33.11], [3.67, 10.12, 32.66], [-3.66, 7.56, 32.01], [1.83, 12.04, 31.8], [1.84, 9.4, 31.13], [-1.83, 6.11, 30.76], [-1.83, 3.94, 29.86], [-3.66, 8.56, 29.43], [-3.66, 5.95, 28.77], [1.83, 10.37, 28.48], [-1.83, 7.74, 27.82], [-1.83, 4.55, 27.48], [3.67, 10.17, 26.54], [-3.65, 6.97, 26.19], [1.83, 12.12, 25.53], [-1.82, 8.78, 25.24], [-1.82, 6.16, 24.6], [-1.85, 2.99, 24.18], [-3.65, 8.63, 23.22], [-3.66, 5.36, 22.93], [1.85, 10.49, 22.2], [-1.78, 7.2, 22.12], [-1.83, 4.65, 21.23], [3.62, 8.89, 20.74]], "relaxed_positions_A": [[0.0, 6.05, 7.21], [-2.75, 11.45, 7.23], [-1.37, 8.74, 7.74], [-4.12, 8.74, 7.74], [2.75, 6.51, 8.39], [-0.0, 3.21, 8.39], [-2.74, 9.77, 10.2], [0.01, 15.47, 10.2], [1.38, 4.85, 10.06], [-1.37, 12.63, 10.06], [0.0, 2.94, 11.48], [2.75, 6.77, 11.48], [0.0, 5.83, 12.87], [2.75, 3.88, 12.87], [-1.37, 8.74, 12.87], [-4.12, 8.74, 12.87], [2.75, 6.8, 14.25], [0.0, 2.91, 14.25], [-2.78, 9.71, 15.7], [-0.01, 15.57, 15.56], [1.33, 4.86, 15.59], [-1.42, 12.61, 15.58], [-0.03, 2.95, 16.97], [2.67, 6.77, 16.9], [-0.0, 6.02, 18.69], [-2.87, 11.46, 18.6], [-1.43, 8.76, 18.76], [-4.22, 8.76, 18.41], [2.78, 6.62, 19.61], [-0.49, 3.1, 19.68], [0.0, 13.81, 7.21], [2.74, 11.45, 7.23], [4.13, 8.74, 7.74], [1.38, 8.74, 7.74], [-2.74, 6.51, 8.39], [-0.0, 10.98, 8.39], [2.75, 9.77, 10.2], [0.01, 7.7, 10.2], [1.38, 12.62, 10.06], [-1.37, 4.86, 10.06], [0.0, 10.71, 11.48], [-2.74, 6.77, 11.48], [0.0, 13.6, 12.87], [-2.75, 3.88, 12.87], [4.12, 8.74, 12.87], [1.37, 8.74, 12.87], [-2.75, 6.8, 14.25], [0.0, 10.68, 14.25], [2.7, 9.68, 15.52], [-0.06, 7.73, 15.69], [1.32, 12.65, 15.61], [-1.41, 4.86, 15.6], [-0.15, 10.68, 16.99], [-2.75, 6.82, 17.03], [-0.16, 13.71, 18.32], [2.64, 11.64, 18.22], [4.02, 8.72, 18.21], [1.32, 8.73, 18.27], [-2.97, 6.54, 19.77], [0.11, 10.92, 19.7], [2.31, 6.02, 33.06], [-3.18, 10.24, 32.62], [0.48, 7.68, 31.97], [0.48, 4.38, 31.76], [0.48, 1.75, 31.09], [2.31, 6.23, 30.72], [2.31, 4.05, 29.82], [0.48, 8.67, 29.39], [0.48, 6.07, 28.73], [0.48, 2.71, 28.44], [2.31, 7.86, 27.77], [2.31, 4.66, 27.43], [-3.18, 10.29, 26.5], [0.48, 7.08, 26.14], [0.48, 4.44, 25.48], [2.31, 8.9, 25.17], [2.31, 6.26, 24.56], [2.33, 3.11, 24.1], [0.43, 8.82, 23.15], [0.48, 5.45, 22.86], [0.55, 2.82, 22.12], [2.25, 7.33, 22.11], [2.39, 4.83, 21.31], [-3.15, 8.9, 20.64], [0.48, 13.79, 33.06], [0.48, 10.24, 32.62], [4.14, 7.68, 31.97], [-1.35, 12.15, 31.76], [-1.35, 9.51, 31.09], [0.48, 14.0, 30.72], [0.48, 11.82, 29.82], [4.14, 8.67, 29.39], [4.14, 6.07, 28.73], [-1.35, 10.48, 28.44], [0.48, 15.63, 27.77], [0.48, 12.43, 27.43], [0.48, 10.29, 26.5], [4.14, 7.08, 26.14], [-1.35, 12.22, 25.49], [0.49, 1.13, 25.16], [0.48, 14.04, 24.52], [0.47, 10.94, 24.05], [4.18, 8.76, 23.14], [4.15, 5.48, 22.91], [-1.37, 10.62, 22.07], [0.52, 15.03, 21.99], [1.04, 12.66, 20.92], [0.47, 8.78, 20.63], [-1.35, 6.02, 33.06], [4.14, 10.24, 32.62], [-3.18, 7.68, 31.97], [2.31, 12.15, 31.76], [2.31, 9.51, 31.09], [-1.35, 6.23, 30.72], [-1.35, 4.05, 29.82], [-3.18, 8.67, 29.39], [-3.18, 6.07, 28.73], [2.31, 10.48, 28.44], [-1.35, 7.86, 27.77], [-1.35, 4.66, 27.43], [4.14, 10.29, 26.5], [-3.18, 7.07, 26.14], [2.31, 12.21, 25.49], [-1.36, 8.91, 25.18], [-1.33, 6.27, 24.55], [-1.34, 3.12, 24.07], [-3.16, 8.75, 23.13], [-3.16, 5.42, 22.96], [2.33, 10.54, 22.12], [-1.34, 7.27, 22.04], [-1.58, 4.78, 21.07], [4.1, 8.79, 20.65]], "largest_force_eV_per_A": 0.037}, "notes_on_the_results": {"warnings": ["Alone, the slab of PrPt₂ has rearranged, moving an atom of Pr by 1.7 Å. Its bare levels are that slab's, and the work is measured against it."]}, "run_times": ["structure search with the learned potential PET-MAD and D3 (132 atoms): 402 s on 16 vCPUs (AMD EPYC).", "r²SCAN+rVV10 relaxation of a slab in our DFT code, 7 runs (60 to 132 atoms): 71 to 823 s each on 16 vCPUs (AMD EPYC).", "r²SCAN+rVV10 single point of a slab in our DFT code, 7 runs (60 to 132 atoms): 56 to 901 s each on 16 vCPUs (AMD EPYC, Intel Xeon)."]}